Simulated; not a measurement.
{"formula": "BaPt5", "space_group": "P6/mmm", "property": "optical response and colour of a metal", "method": {"name": "r²SCAN", "program": "dft", "known_error": "In our tests on 21 metals, its reflectance near 633 nm missed the measured one by 4 percentage points in the median, but by 19 to 28 in copper, TiN and AuAl₂, and in an earlier test by 38 in VN."}, "notes": ["The spectrum is that of independent particles, without local fields or spin–orbit coupling. The free electrons' damping isn't calculated, but taken as 0.1 eV. The transitions between bands are smeared by 0.1 eV, and their lifetimes, which would smooth peaks and dips, are left out.", "A reflectance is a flat surface's at normal incidence, and the colour is that of its mirror reflection in daylight. They and ε are means over polarisations. The film is free-standing and has that mean ε, and the sunlight is AM1.5G. The sphere is far smaller than the wavelength, and a value for a range is a mean over photon energy.", "The lowest plasmon is taken as the first energy at which ε₁ rises through zero with an ε₂ under 2, or under 5 if that zero is sharp."], "values": {"unscreened_plasma_energy_of_free_electrons_eV": 4.46, "least_unscreened_plasma_energy_over_polarisations_eV": 4.08, "polarisation_of_plasmon_and_onset": "along c", "lowest_plasmon_eV": null, "interband_onset_eV": null, "reflectance_percent": {"450 nm": 64, "550 nm": 61, "633 nm": 62, "650 nm": 62}, "permittivity_at_633_nm": {"ε1": -5.9, "ε2": 23}, "interband_ε2": {"0.5 eV": 95, "0.75 eV": 51, "1 eV": 41, "1.25 eV": 37, "1.5 eV": 29, "2 eV": 23, "3 eV": 11, "5 eV": 6.2}, "plasmonic_quality_−ε1/ε2_at_633_nm": 0.25, "colour_CIELAB": {"L*": 83, "a*": -1, "b*": -1, "C*": 1}, "sunlight_absorbed_by_an_opaque_piece_percent": 35, "daylight_through_a_10_nm_film_percent": 19, "width_of_hyperbolic_range_eV": 0.0, "absorption_of_a_small_sphere_in_water_um2_per_um3": {"400 to 700 nm": 15, "700 to 1350 nm": 4.4}, "mean_interband_ε2_from_800_to_2500_nm": 46}, "structure": {"cell": {"a": 5.572, "c": 4.323}, "sites": [["Ba", "1a", 0, 0, 0], ["Pt", "2c", "1/3", "2/3", 0], ["Pt", "3g", 0.5, 0, 0.5]], "relaxed_in": "r²SCAN", "starting_structure": "a calculated one from the Materials Project"}, "ground_state": {"method": "r²SCAN", "program": "dft", "energy_above_hull_meV_per_atom": 0, "magnetic_order": "none"}, "notes_on_the_results": {"notes": ["The free electrons' plasma energy is 4.46 eV (4.1 across c and 5.1 along c). The plasmon is given for light polarised along c, where the crystal conducts best. That polarisation's ε₁ first rises through zero at 6.47 eV, but with an ε₂ of 3.0 that is too damped to count as a plasmon. With such a loss a zero counts only if its width is under a fifth of its energy, and this one's is 2.29 eV. That polarisation has no plasmon up to 24 eV.", "For light polarised along c, the ε₂ of the transitions between bands is already over 1 at 0.3 eV, the lowest energy that is looked at, so no onset is given.", "At 633 nm, by axis, ε is −0.21 + 24i across c and −17 + 23i along c. Depending on the polarisation, it reflects 56% across c and 72% along c, a contrast of 16 points.", "The absorption of a small sphere of it in water has no strong, clear peak between 0.5 and 5 eV, but rises to 75 μm² per μm³ by 5 eV. The sphere's plasmon needs ε₁ near −3.5 and a small ε₂.", "From 4.56 eV to 4.77 eV, ε₁ is negative for one polarisation and positive for another, and that is the widest of several such stretches. But to count as hyperbolic it has to be larger in size than ε₂ in both, and no such range is 0.05 eV wide. Within that stretch it comes nearest at 4.64 eV, where ε is 0.28 + 7.0i across c and −3.0 + 3.9i along c."]}, "run_times": {"this_property": ["r²SCAN single point with independent-particle optics (6 atoms, 640 k-points, 65 empty bands): 19 min on 4 vCPUs (AMD EPYC)."]}}